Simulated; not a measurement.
{"material": "amorphous WO₃", "defect": "Re in place of W", "method": "These results are calculated by density functional theory, in the hybrid HSE06 unless a key names another functional. The film is modelled by 6 periodic cells, with no surface, which were chosen from 7 for a low energy and a wide gap. First the learned potential PET-MAD-S 1.6 quenched them from the melt at about 70 K/ps, with springs to keep hot anions from pairing. r²SCAN then aged each by keeping whichever of over 100 local disturbances lowered it, and r²SCAN+rVV10 relaxed it to zero stress. Plain r²SCAN then relaxed its atoms once more. Each site is a random W atom of a cell. The film only relaxes about the defect, and isn't melted or annealed with it, so an impurity that was there during growth may be bonded otherwise. Our plane-wave PAW DFT code relaxed each charge at fixed volume and spin, first in r²SCAN (500 eV) from distorted starts and from the neighbouring charges' structures, and then in HSE06 (450 eV) from the best of those, at Γ. Spin–orbit coupling and zero-point motion are left out. Charged cells have Kumagai and Oba's correction, and vertical levels that of Gake et al., both in our own code, with the film's dielectric constants from perturbation theory in r²SCAN, at Γ in one to three of its cells. A carrier that is trapped away from the defect gets a point charge of its own, even in a neutral cell. Where such a neutral has one pair and no spin, the defect's point charge is shifted by the dipole of the ions' moves. With a distant carrier the correction is rough, and can be off by more than the error stated below.", "known_error": "In our tests, mostly on vacancies, H and main-group guests in oxides and nitrides, a site's thermodynamic level in HSE06 moved by 0.05 eV in VASP at the same structures (root mean square), by 0.2 in a cell four times as large, and by 0.2 with 60% more starts, which moved a mean of six sites by 0.1. Most hardly moved, and a few by 1 eV or more. Those starts moved HSE06's vertical levels by 0.4 eV, and formation energies in both HSE06 and r²SCAN by 0.2, apart from two sites in Si₃N₄. Where we compared them, HSE06's gaps of such cells lay from about 1.5 eV under measured ones (SiO₂ and AlN) to about 1 over (Nb₂O₅), so whether a level near an edge is in a real film's gap isn't settled.", "check_against_measurements": "In HSE06, eleven vertical levels in amorphous oxides were 0.9 eV from measured absorption, photoemission and detrapping energies (root mean square), which misses our bar of 0.6, though an absorption also has the attraction that these leave out. The error in a change was 1.2 eV, against 2.1 for predicting none. HSE06's thermodynamic levels in two silicate glasses failed against redox potentials in melts: under 80% of pairs were in order, and changes were worse than predicting none. A melt compensates each charge and these cells don't, and the errors follow the defect's charge, by about 1 eV for each unit.", "definitions": "A level is the Fermi level at which two relaxed charges are equal in energy, whatever barrier lies between them. A vertical level keeps the atoms of its first charge, and has no attraction between electron and hole. Each method's edges are its own highest filled and lowest empty levels of the same cell with nothing added. They can be tail states, and they and the film's own traps can lie on the miscoordinated atoms that a fast quench leaves. U is the level at which a charge gains an electron less that at which it loses one. It is given only at sites where every carrier is on or beside the defect, and the spin on the Re changes in both steps with no bond between anions made or broken, so its mean needn't be the difference of the mean levels. A carrier counts as spread if under about half of it lies in a sphere of 15 atoms' volume. So small a cell can't hold a shallow, hydrogen-like state. A state with no unpaired electron is spin-restricted. Each method has its own state of each charge, which is the lowest that it found before any correction, except that one with a spread carrier has to be 0.7 eV lower to count, and one with a carrier trapped elsewhere 0.5 eV. Charges that weren't tried can be lower, as the film itself can trap further carriers. A bond is any contact within 0.45 Å of the covalent radii's sum that no third atom bridges at over 80°. But two cations, or two anions, that have two N or O neighbours in common count as bonded only if they share a filled orbital near the gap. Formation energies have the Fermi level at the method's own valence edge, and exchange atoms with hcp Re and bcc W. They leave out what the glass itself gained, where undoing the defect shows a gain. If the Re held all the change, its formal valence would be the charge plus 6.", "charges_tried": ["+1", "0", "−1", "−2", "−3"], "sites": 6, "levels": [{"charges": "+1/0", "above_valence_edge_in_hse06_ev": {"mean": 2.58, "standard_deviation": 0.5, "sites": 6}, "below_conduction_edge_in_hse06_ev": {"mean": 1.19, "standard_deviation": 0.42, "sites": 6}, "above_valence_edge_by_site_in_hse06_ev": [3.03, 2.6, 2.04, 2.56, 2.01, 3.25], "above_valence_edge_in_r2scan_ev": {"mean": 2.02, "standard_deviation": 0.48, "sites": 6}}, {"charges": "0/−1", "above_valence_edge_in_hse06_ev": {"mean": 3.3, "standard_deviation": 0.35, "sites": 6}, "below_conduction_edge_in_hse06_ev": {"mean": 0.47, "standard_deviation": 0.24, "sites": 6}, "above_valence_edge_by_site_in_hse06_ev": [3.56, 3.39, 2.81, 3.59, 2.9, 3.54], "above_valence_edge_in_r2scan_ev": {"mean": 2.56, "standard_deviation": 0.35, "sites": 6}}, {"charges": "−1/−2", "above_valence_edge_in_hse06_ev": {"mean": 3.44, "standard_deviation": 0.22, "sites": 6}, "below_conduction_edge_in_hse06_ev": {"mean": 0.32, "standard_deviation": 0.15, "sites": 6}, "above_valence_edge_by_site_in_hse06_ev": [3.74, 3.57, 3.41, 3.54, 3.12, 3.29], "above_valence_edge_in_r2scan_ev": {"mean": 2.64, "standard_deviation": 0.13, "sites": 6}, "notes_on_hse06": ["At all 6 sites a carrier lies mainly on the film's atoms beyond the defect's first neighbours at charge −2, in a trap that the film has anyway or that the defect made."]}, {"charges": "−2/−3", "above_valence_edge_in_hse06_ev": {"mean": 3.67, "standard_deviation": 0.16, "sites": 6}, "below_conduction_edge_in_hse06_ev": {"mean": 0.09, "standard_deviation": 0.13, "sites": 6}, "above_valence_edge_by_site_in_hse06_ev": [3.84, 3.86, 3.58, 3.71, 3.61, 3.44], "above_valence_edge_in_r2scan_ev": null, "notes_on_hse06": ["At all 6 sites a carrier lies mainly on the film's atoms beyond the defect's first neighbours at charge −2 and −3, in a trap that the film has anyway or that the defect made.", "At 1 of the 6 sites it lies above the conduction edge, so charge −3 is at best metastable."]}, {"charges": "0/−2", "above_valence_edge_in_hse06_ev": {"mean": 3.37, "standard_deviation": 0.26, "sites": 6}, "below_conduction_edge_in_hse06_ev": {"mean": 0.4, "standard_deviation": 0.14, "sites": 6}, "above_valence_edge_by_site_in_hse06_ev": [3.65, 3.48, 3.11, 3.56, 3.01, 3.41], "above_valence_edge_in_r2scan_ev": {"mean": 2.6, "standard_deviation": 0.22, "sites": 6}, "notes_on_hse06": ["At all 6 sites a carrier lies mainly on the film's atoms beyond the defect's first neighbours at charge −2, in a trap that the film has anyway or that the defect made."]}], "vertical_levels": [{"from_charge": "+1", "to_charge": "0", "above_valence_edge_in_hse06_ev": {"mean": 3.38, "standard_deviation": 0.42, "sites": 3}, "below_conduction_edge_in_hse06_ev": {"mean": 0.33, "standard_deviation": 0.22, "sites": 3}, "above_valence_edge_by_site_in_hse06_ev": [null, 3.86, 3.13, null, 3.14, null], "notes_on_hse06": ["At 3 of the 6 sites there is no value, as a carrier lay away from the defect, the orbital nearest the gap wasn't the defect's, the changed state wasn't found on it, or a calculation failed. Any mean leaves such sites out."]}, {"from_charge": "0", "to_charge": "+1", "above_valence_edge_in_hse06_ev": {"mean": 1.27, "standard_deviation": 0.32, "sites": 6}, "below_conduction_edge_in_hse06_ev": {"mean": 2.49, "standard_deviation": 0.23, "sites": 6}, "above_valence_edge_by_site_in_hse06_ev": [1.81, 1.33, 0.94, 1.3, 0.94, 1.31]}, {"from_charge": "0", "to_charge": "−1", "above_valence_edge_in_hse06_ev": {"mean": 3.59, "standard_deviation": 0.2, "sites": 2}, "below_conduction_edge_in_hse06_ev": {"mean": 0.0, "standard_deviation": 0.2, "sites": 2}, "above_valence_edge_by_site_in_hse06_ev": [null, null, 3.45, null, 3.73, null], "notes_on_hse06": ["At 4 of the 6 sites there is no value, as a carrier lay away from the defect, the orbital nearest the gap wasn't the defect's, the changed state wasn't found on it, or a calculation failed. Any mean leaves such sites out.", "At 1 of the 6 sites it lies within the conduction band."]}, {"from_charge": "−1", "to_charge": "0", "above_valence_edge_in_hse06_ev": {"mean": 2.48, "standard_deviation": 0.27, "sites": 6}, "below_conduction_edge_in_hse06_ev": {"mean": 1.28, "standard_deviation": 0.17, "sites": 6}, "above_valence_edge_by_site_in_hse06_ev": [2.66, 2.55, 2.17, 2.7, 2.12, 2.72]}], "u_by_charge_in_hse06_ev": {"0": {"mean": 0.72, "standard_deviation": 0.27, "sites": 6}}, "states_in_hse06": [{"charge": "+1", "sites_where_it_is_the_lowest_of_the_charges_tried_somewhere_in_the_gap": 6, "sites_by_unpaired_electrons": {"0": 6}, "bonds_of_the_added_Re": {"O": {"mean_number": 5.3, "mean_length_angstrom": 1.84}}, "formation_energy_in_r2scan_ev": {"mean": 0.48, "standard_deviation": 0.36, "sites": 6}}, {"charge": "0", "sites_by_where_its_carriers_lie": {"on or beside the defect": 6}, "sites_where_it_is_the_lowest_of_the_charges_tried_somewhere_in_the_gap": 6, "sites_by_unpaired_electrons": {"1": 6}, "sites_by_element_with_most_spin": {"Re": 6}, "spin_on_the_added_Re_where_the_state_has_unpaired_electrons": {"mean": 0.66, "standard_deviation": 0.02, "sites": 6}, "bonds_of_the_added_Re": {"O": {"mean_number": 5.3, "mean_length_angstrom": 1.88}}, "formation_energy_in_r2scan_ev": {"mean": 2.5, "standard_deviation": 0.22, "sites": 6}}, {"charge": "−1", "sites_by_where_its_carriers_lie": {"on or beside the defect": 6}, "sites_where_it_is_the_lowest_of_the_charges_tried_somewhere_in_the_gap": 4, "sites_by_unpaired_electrons": {"0": 6}, "bonds_of_the_added_Re": {"O": {"mean_number": 5.3, "mean_length_angstrom": 1.92}}, "formation_energy_in_r2scan_ev": {"mean": 5.06, "standard_deviation": 0.53, "sites": 6}}, {"charge": "−2", "sites_by_where_its_carriers_lie": {"some trapped elsewhere in the film": 6}, "sites_where_it_is_the_lowest_of_the_charges_tried_somewhere_in_the_gap": 6, "sites_by_unpaired_electrons": {"1": 6}, "sites_by_element_with_most_spin": {"W": 6}, "spin_on_the_added_Re_where_the_state_has_unpaired_electrons": {"mean": 0.0, "standard_deviation": 0.0, "sites": 6}, "bonds_of_the_added_Re": {"O": {"mean_number": 5.3, "mean_length_angstrom": 1.92}}, "formation_energy_in_r2scan_ev": {"mean": 7.69, "standard_deviation": 0.63, "sites": 6}}, {"charge": "−3", "sites_by_where_its_carriers_lie": {"some trapped elsewhere in the film": 6}, "sites_where_it_is_the_lowest_of_the_charges_tried_somewhere_in_the_gap": 5, "sites_by_unpaired_electrons": {"2": 5, "0": 1}, "sites_by_element_with_most_spin": {"W": 5}, "spin_on_the_added_Re_where_the_state_has_unpaired_electrons": {"mean": 0.0, "standard_deviation": 0.01, "sites": 5}, "bonds_of_the_added_Re": {"O": {"mean_number": 5.3, "mean_length_angstrom": 1.91}}, "formation_energy_in_r2scan_ev": null}], "film": {"cells": 6, "atoms_in_a_cell": {"O": 81, "W": 27}, "atoms_of_all_its_cells_by_number_of_bonds_in_r2scan": {"O": {"1": 110, "2": 355, "3": 20, "4": 1}, "W": {"4": 9, "5": 70, "6": 83}}, "density_in_r2scan_rvv10_g_per_cm3": 5.28, "static_dielectric_constant_in_r2scan": 15.91, "electronic_dielectric_constant_in_r2scan": 3.56, "gap_in_hse06_ev": 3.77, "gap_in_r2scan_ev": 2.71, "cells_found_to_trap_one_hole_stably_with_nothing_added_in_hse06": "6 of 6", "level_of_that_hole_above_valence_edge_in_hse06_ev": {"mean": 0.99, "standard_deviation": 0.1, "sites": 6}, "cells_found_to_trap_one_electron_stably_with_nothing_added_in_hse06": "6 of 6", "level_of_that_electron_above_valence_edge_in_hse06_ev": {"mean": 3.38, "standard_deviation": 0.18, "sites": 6}}, "run_times": ["a batch of r²SCAN relaxations in our DFT code, 146 runs (108 atoms): 14 to 1,205 s each on 16 vCPUs (AMD EPYC).", "a batch of HSE06 relaxations in our DFT code, 54 runs (108 atoms): 59 to 2,503 s each on 16 vCPUs (AMD EPYC, Intel Xeon).", "a batch of HSE06 single points in our DFT code, 6 runs (108 atoms): 116 to 4,556 s each on 16 vCPUs (AMD EPYC).", "a further r²SCAN relaxation in our DFT code (108 atoms): 100 s on 16 vCPUs (Intel Xeon)."]}